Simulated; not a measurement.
{"formula": "C14H26CoO6", "space_group": "P-1", "property": "effective masses", "method": {"name": "r²SCAN+rVV10 without spin–orbit coupling or phonons, as the bare bands' conductivity masses, averaged over each edge's carriers at 300 K", "program": "The DFT code and BoltzTraP2 26.3.1"}, "notes": ["A carrier's mass is the harmonic mean over directions.", "The distance to the next band is the least at one k-point, among the states within 0.1 eV of the edge.", "A density-of-states mass is that of one band with both spins which would hold as many carriers.", "The moments are held in their order, which a real crystal may have lost at 300 K. Another order, even of nearly the same energy, can halve or double a heavy mass.", "Values are capped at 50 mₑ. A heavier mass is only rough, and the interpolation's noise can make it far too light.", "Coordinates of k are in the reciprocal axes of the conventional cell.", "The remaining notes are on the crystal's structure and ground state.", "Without a U, the gap in r²SCAN+rVV10 of a compound with moments on an open d shell can be several times too narrow.", "r²SCAN+rVV10 can choose the wrong magnetic order, or give one to a crystal that really has none."], "caution": "Some of these results are doubtful; see the notes after them.", "values": {"electron_mass_mₑ": "over 50", "electron_masses_by_direction_mₑ": {"at 4° from a": "over 50", "at 11° from the normal to the ac plane": "over 50", "at 3° from the normal to the ab plane": "over 50"}, "electron_density_of_states_mass_mₑ": 16, "effective_density_of_conduction_states_at_300_K_per_cm3": 1.6e+21, "conduction_bottom_at": "zone-boundary point k = (0.5, 0.5, 0)", "distance_to_the_next_conduction_band_of_its_spin_eV": 0.33, "distance_to_the_conduction_bottom_of_the_other_spin_eV": 0.35, "hole_mass_mₑ": "over 50", "hole_masses_by_direction_mₑ": {"along a": 35, "at 2° from [01−1]": "over 50", "at 8° from [1−1−1]": "over 50"}, "hole_density_of_states_mass_mₑ": 13, "effective_density_of_valence_states_at_300_K_per_cm3": 1.2e+21, "valence_top_at": "zone-boundary point k = (0, 0, 0.5)", "distance_to_the_next_valence_band_of_its_spin_eV": 0.26, "distance_to_the_valence_top_of_the_other_spin_eV": 0.37}, "structure": {"cell": {"a": 5.236, "b": 8.725, "c": 8.949, "alpha": 74.57, "beta": 80.57, "gamma": 77.87}, "sites": [["Co", "1a", 0, 0, 0], ["H", "2i", -0.0303, 0.4738, 0.6767], ["H", "2i", 0.2165, 0.786, 0.5], ["H", "2i", 0.1778, 0.1892, 0.2655], ["H", "2i", 0.2071, 0.5692, 0.815], ["H", "2i", 0.2526, 0.4585, 1.0093], ["H", "2i", 0.2629, 0.5802, 0.4914], ["H", "2i", 0.24, 0.9097, 0.6818], ["H", "2i", 0.2967, 0.147, 0.4491], ["H", "2i", 0.3736, 0.3166, 0.3012], ["H", "2i", 0.44, 0.0383, 0.7083], ["H", "2i", 0.4941, 0.7046, 0.3882], ["H", "2i", 0.4942, 0.4222, 0.8571], ["H", "2i", 0.502, 0.8506, 0.9505], ["C", "2i", -0.008, 0.3529, 0.7512], ["C", "2i", 0.1369, 0.7573, 0.284], ["C", "2i", 0.1521, 0.32, 0.8708], ["C", "2i", 0.285, 0.7018, 0.425], ["C", "2i", 0.2816, 0.4516, 0.8875], ["C", "2i", 0.3444, 0.1919, 0.3234], ["C", "2i", 0.4114, 0.9127, 0.7352], ["O", "2i", 0.1406, 0.9011, 0.2061], ["O", "2i", 0.2032, 0.1828, 0.9664], ["O", "2i", 0.3441, 0.858, 0.9002]], "relaxed_in": "r²SCAN+rVV10", "starting_structure": "a measured one from the Crystallography Open Database"}, "ground_state": {"method": "r²SCAN+rVV10", "program": "dft", "energy_above_hull_meV_per_atom": 120, "magnetic_order": "ferromagnetic", "kind_of_order_is_decided_in_this_method": false}, "notes_on_the_results": {"notes": ["Electrons, whose edge lies at the zone-boundary point k = (0.5, 0.5, 0): 110 mₑ at 4° from a, 630 at 11° from the normal to the ac plane and 1900 at 3° from the normal to the ab plane, with a harmonic mean of 260. Their density-of-states mass, that of one band with both spins which would hold as many carriers as all their valleys do, is 15.9 mₑ. At the edge's own wavevector, the next band of its spin lies 0.41 eV higher. Among the states within 0.1 eV of the edge, that vertical distance falls to about 0.33 eV. The other spin's edge lies about 0.35 eV higher.", "Holes, whose edge lies at the zone-boundary point k = (0, 0, 0.5): 34.6 mₑ along a, 3100 at 2° from [01−1] and 9100 at 8° from [1−1−1], with a harmonic mean of 100. Their density-of-states mass, that of one band with both spins which would hold as many carriers as all their valleys do, is 13.2 mₑ. At the edge's own wavevector, the next band of its spin lies 0.27 eV lower. Among the states within 0.1 eV of the edge, that vertical distance falls to about 0.26 eV. The other spin's edge lies about 0.37 eV lower.", "HSE06 puts the conduction bottom at zone-boundary point k = (0.5, 0, 0.5), so the electrons' masses may differ from these.", "The gap of these bands, 1.64 eV, is well under HSE06's, 3.85, but HSE06 can overstate the gaps of such compounds, so either may be the nearer.", "The remaining notes are on the crystal's structure and ground state.", "Its volume ends 8% smaller than in the measured structure from which it began. The calculation leaves out thermal and zero-point expansion.", "The magnetic order is undecided, since the lowest states are too close to rank with confidence."], "on_the_method": {"known_error": "We have no test on magnets or on crystals of molecules or on bands as narrow as its electrons' and holes', whose masses depend strongly on the functional, and whose real carriers often hop as small polarons."}}, "run_times": {"this_property": ["r²SCAN+rVV10 single point with band energies, 5 runs (47 atoms, 120 k-points, spin-polarised): from 32 s (bands at 1 k-point) to 69 s (bands at 320 k-points) on 16 vCPUs (AMD EPYC), summing to 4.2 min.", "BoltzTraP2, band interpolation and Boltzmann transport (47 atoms, 8 bands, 82 irreducible k-points): 3 s on 4 vCPUs (AMD EPYC).", "Together these used 67 vCPU-minutes."]}}